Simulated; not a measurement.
{"formula": "Nb6InGa", "space_group": "R-3", "property": "optical response and colour of a metal", "method": {"name": "r²SCAN", "program": "dft", "known_error": "In our tests on 21 metals, its reflectance near 633 nm missed the measured one by 4 percentage points in the median, but by 19 to 28 in copper, TiN and AuAl₂, and in an earlier test by 38 in VN."}, "notes": ["The spectrum is that of independent particles, without local fields or spin–orbit coupling. The free electrons' damping isn't calculated, but taken as 0.1 eV. The transitions between bands are smeared by 0.1 eV, and their lifetimes, which would smooth peaks and dips, are left out.", "A reflectance is a flat surface's at normal incidence, and the colour is that of its mirror reflection in daylight. They and ε are means over polarisations. The film is free-standing and has that mean ε, and the sunlight is AM1.5G. The sphere is far smaller than the wavelength, and a value for a range is a mean over photon energy. The dip is the lowest clear local minimum from 390 to 750 nm, and its place is only rough.", "The lowest plasmon is taken as the first energy at which ε₁ rises through zero with an ε₂ under 2, or under 5 if that zero is sharp. The strongest peak of energy loss can lie far higher. Over 8 eV ε₁ often grazes zero, so the plasmon can be many eV wide, and another zero could have counted. Its energy hasn't been tested against measurement."], "values": {"unscreened_plasma_energy_of_free_electrons_eV": 3.74, "polarisation_of_plasmon_and_onset": "none, as they are those of the mean ε", "lowest_plasmon_eV": 19.19, "interband_onset_eV": null, "reflectance_percent": {"450 nm": 55, "550 nm": 57, "633 nm": 60, "650 nm": 60}, "permittivity_at_633_nm": {"ε1": -2.4, "ε2": 28}, "dip_in_reflectance": {"wavelength_nm": 480, "reflectance_percent": 53}, "interband_ε2": {"0.5 eV": 133, "0.75 eV": 61, "1 eV": 36, "1.25 eV": 31, "1.5 eV": 30, "2 eV": 27, "3 eV": 22, "5 eV": 9.5}, "plasmonic_quality_−ε1/ε2_at_633_nm": 0.09, "colour_CIELAB": {"L*": 80, "a*": 3, "b*": 2, "C*": 4}, "sunlight_absorbed_by_an_opaque_piece_percent": 37, "daylight_through_a_10_nm_film_percent": 19, "width_of_hyperbolic_range_eV": 0.0, "absorption_of_a_small_sphere_in_water_um2_per_um3": {"400 to 700 nm": 11, "700 to 1350 nm": 4.5}, "mean_interband_ε2_from_800_to_2500_nm": 50}, "structure": {"cell": {"a": 7.388, "c": 9.114}, "sites": [["Nb", "18f", 0.0001, 0.2457, 0.7429], ["In", "3a", 0, 0, 0], ["Ga", "3b", 0, 0, 0.5]], "relaxed_in": "r²SCAN", "starting_structure": "a calculated one from the Alexandria database"}, "ground_state": {"method": "r²SCAN", "program": "dft", "energy_above_hull_meV_per_atom": 48, "magnetic_order": "none"}, "notes_on_the_results": {"notes": ["The mean ε₁ first rises through zero at 2.46 eV, but with an ε₂ of 20 that is too damped to count as a plasmon. The lowest zero that is sharp, or has little loss, is the plasmon at 19.19 eV.", "The mean ε₂ of the transitions between bands is already over 1 at 0.3 eV, the lowest energy that is looked at, so no onset is given. A clear window, in which it stays under 1 just above the plasmon, is looked for only where the plasmon lies under 5 eV.", "The absorption of a small sphere of it in water has no strong, clear peak between 0.5 and 5 eV, but rises to 56 μm² per μm³ by 5 eV. The sphere's plasmon needs ε₁ near −3.5 and a small ε₂.", "From 1.69 eV to 1.80 eV, ε₁ is negative for one polarisation and positive for another, and that is the widest of several such stretches. But to count as hyperbolic it has to be larger in size than ε₂ in both, and no such range is 0.05 eV wide. Within that stretch it comes nearest at 1.76 eV, where ε is −1.1 + 27i across c and 0.31 + 29i along c."]}, "run_times": {"this_property": ["r²SCAN single point with independent-particle optics (8 atoms, 432 k-points, 127 bands, k·p interpolation between the k-points): 82 s on 4 vCPUs (AMD EPYC)."]}}